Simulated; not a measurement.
{"formula": "Cu2CdSiTe2Se2", "space_group": "Fmm2", "property": "point defect", "of": {"defect": "Se on Te's site"}, "method": {"name": "HSE06 supercell at one k-point, with the atoms held where r²SCAN+rVV10 left them after a search in PBEsol, and corrected for its size", "program": "VASP 6.6.1, with our DFT code for the band gap and the permittivities, and pydefect 0.10.1 for the correction"}, "notes": ["Charges from +2 to −2 were calculated, in a supercell of 48 atoms whose images lie 11.0 Å apart. There, at one mean-value k-point, away from Γ, VASP relaxed 13 defect structures with PBEsol, and then, with r²SCAN+rVV10, the best at each charge that the defect held. A relaxation stops, often at its first step in the second functional, once it is predicted to gain under 4 meV more in the first or 8 meV in the second, and that gain is counted. One that runs out of steps may have up to 50 meV left. The size correction (after Kumagai and Oba) uses a static permittivity of 11.5 to 12.5 by axis.", "An electron that might trap itself beside it wasn't sought. Only the nearest neighbours are listed, so longer bonds may be left out.", "The remaining notes are on the crystal's structure and ground state.", "r²SCAN+rVV10 puts Cu's and Ag's filled d levels too high, so such a compound's gap is typically 0.6 to 1.1 eV too narrow, and can close."], "structure": {"cell": {"a": 8.347, "b": 8.419, "c": 11.27}, "sites": [["Cu", "8b", 0.25, 0.25, 0], ["Cd", "4a", 0, 0, 0.2271], ["Si", "4a", 0, 0, 0.7296], ["Te", "8c", 0, 0.2308, 0.8715], ["Se", "8d", 0.2215, 0, 0.6047]], "relaxed_in": "r²SCAN+rVV10", "starting_structure": "a calculated one from the Open Quantum Materials Database"}, "values": {"host_band_gap_eV": 1.18, "stable_charges": [0], "transition_levels": []}, "ground_state": {"method": "r²SCAN+rVV10", "program": "our DFT code", "energy_above_hull_meV_per_atom": 32, "magnetic_order": "none"}, "notes_on_the_results": {"notes": ["VASP then ran HSE06 on one of the defect's structures and on the perfect cell, with the atoms held. Those are the states that were stable in r²SCAN or might become so, and the hybrid hasn't tested any other charge. The valence-band top is the perfect cell's highest level, moved by r²SCAN's step from its k-point to the true top, and the gap of 1.2 eV is HSE06's by our DFT code. These values leave out spin–orbit coupling, which narrows the ground state's gap by 0.09 eV.", "The defect is neutral at every Fermi level, with no level found in the gap. No positive state was found to be stable in the gap. No negative state was found to be stable in the gap.", "Counting from the valence-band top, the study from r²SCAN+rVV10's energies, in the same gap, has no level in the gap.", "At a charge of 0, it has 1 Si at 2.33 Å, 2 Cu at 2.42 Å and 1 Cd at 2.67 Å, where Te had 1 Si at 2.52 Å, 2 Cu at 2.55 Å and 1 Cd at 2.79 Å."], "on_the_method": {"known_error": "This sort of defect wasn't checked systematically, but donors' levels deeper than 0.1 eV were 0.3 eV from measured ones on average, and anion vacancies' 0.5 eV."}}, "run_times": {"this_property": ["Our DFT code, r²SCAN single point, 2 runs (8 atoms): 12 s (4×4×4 k-mesh) and 23 s (200 k-points) on 4 vCPUs (AMD EPYC).", "Our DFT code, r²SCAN single point with band energies, 4 runs (8 atoms): from 16 s (5×5×5 k-mesh, bands at 4 k-points) to 46 s (128 k-points, bands at 110 k-points) on 4 vCPUs (AMD EPYC), summing to 99 s.", "Our DFT code, HSE06 single point with band energies (8 atoms, 75 k-points, bands at 1 k-point): 63 s on 16 vCPUs (AMD EPYC).", "Our DFT code, r²SCAN DFPT Γ-point phonons, permittivity and Born charges with their ground state (8 atoms, 200 k-points, further k-points of its own for the field's response): 97 s on 16 vCPUs (AMD EPYC).", "pydefect, finite-size charge corrections, 11 runs: 2 s each on 4 vCPUs (AMD EPYC), summing to 22 s.", "Its runs, timed or not, include those on the perfect crystal, and the semilocal search for the defect's structures."]}}